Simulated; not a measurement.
{"formula": "Mg(OH)2", "space_group": "P-3m1", "property": "a structure, formation energy and energy above competing phases from up to four learned potentials", "method": {"name": "a look by learned potentials, starting from the crystal as relaxed in r²SCAN+rVV10", "program": "UPET 0.3.1; MACE 0.3.16; ASE 3.30", "run_in": "the learned potential PET-MAD", "as_run": ["Learned potentials relaxed the crystal again, with its symmetry kept, so the structure and all values here come from their relaxations and not from DFT's. They give no moments and no gap. This is PET-MAD's structure."], "in_general": "Up to four learned potentials, and not DFT, relax the crystal, its elements and its likeliest competing phases: PET-MAD 1.6 and PET-OMATPES, which learned r²SCAN, and PET-OMat and MACE-MPA-0, which learned PBE. The first that suits it gives the values. None has dispersion or tells magnetic orders apart. For nine in ten dense, nonmagnetic crystals, volume was within 1% of r²SCAN's, and energy above competing phases within 25 meV per atom. ASE relaxes each structure, and our own scripts compare their energies. A gas is taken as a solid, with a fixed correction to r²SCAN's gas in the potentials that learned that functional.", "caveats": ["This crystal's bonds form no network in three dimensions. If its parts are held together only weakly, the volume can be far off, since the energy then changes little with the gaps between them and no potential has dispersion."]}, "notes": ["potential | learned from | space group | volume (Å³ per atom) | formation energy (eV per atom) | height above the lowest mixture (meV per atom) | height above the formula's lowest other listed structure (meV per atom)", "This crystal's bonds form no network in three dimensions. If its parts are held together only weakly, the volume can be far off, since the energy then changes little with the gaps between them and no potential has dispersion.", "Fixed settings of the potentials' relaxations of a crystal and its competing phases, unless a run says otherwise: BFGS moves the atoms and the cell together, in steps of up to 0.15 Å, until the forces are under 0.003 eV/Å or ten energies in a row lie within 0.04 meV per atom. It stops after 300 steps, or fewer in a cell of over 20 atoms, and has then settled only if its energy moved by under 2 meV per atom in the last fifth of those steps."], "values": {"volume_in_a_learned_potential_at_its_own_relaxed_structure_in_Å³_per_atom": 8.0, "formation_energy_in_a_learned_potential_at_its_own_relaxed_structures_in_eV_per_atom": -1.879, "energy_above_competing_phases_in_a_learned_potential_at_its_own_relaxed_structures_in_meV_per_atom": -20}, "structure": {"cell": {"a": 3.134, "c": 4.612}, "sites": [["Mg", "1a", 0, 0, 0], ["O", "2d", "1/3", "2/3", 0.2249], ["H", "2d", "1/3", "2/3", 0.4333]], "relaxed_in": "r²SCAN+rVV10", "starting_structure": "a measured one from the Crystallography Open Database"}, "notes_on_the_results": {"notes": ["Learned potentials relaxed the crystal again, with its symmetry kept, so the structure and all values here come from their relaxations and not from DFT's. They give no moments and no gap. This is PET-MAD's structure.", "Relaxed Mg(OH)₂: space group P-3m1, 5 atoms in the primitive cell, 8.00 Å³ per atom, 2.42 g/cm³", "{\"group\": \"P-3m1\", \"cell\": {\"a\": 3.144, \"c\": 4.67}, \"sites\": [[\"Mg\", \"1a\", 0, 0, 0], [\"O\", \"2d\", \"1/3\", \"2/3\", 0.2214], [\"H\", \"2d\", \"1/3\", \"2/3\", 0.4269]]}", "Neighbours: Mg has 6 O at 2.09 Å [MgO₆ octahedron, angles 82 to 98°]. O has 1 H at 0.96 Å and 3 Mg at 2.09 Å. H has 1 O at 0.96 Å, and faces 3 O at 2.45 Å (O–H···O 132°). The shortest Mg–Mg distance is 3.14 Å.", "The strongest bonds, judged by their lengths, form layers, and the shortest contact between those is H–H at 1.94 Å. Between atoms other than H it is O–O at 3.17 Å.", "PET-MAD | r²SCAN | P-3m1 | 8.00 | −1.879 | −20 | −36", "PET-OMATPES | r²SCAN | P-3m1 | 7.92 | −1.859 | −19 | −35", "PET-OMat | PBE | P-3m1 | 8.45 | −1.733 | −13 | −35", "MACE-MPA-0 | PBE | P-3m1 | 8.45 | −1.692 | −9 | −34", "Each potential's energies are on its own scale. It relaxed the elements too, and the listed phases that were likeliest to compete: 9 compounds of other formulas and one other structure of this formula. In PET-MAD the energy above these competing phases is −20 meV per atom, which is the height above the mixture.", "In PET-MAD and PET-OMat, the lowest mixture is 88% Mg₅O(OH)₈ (from the Materials Project, space group P-3m1) and 12% H₂O (from the Materials Project, space group P6_3cm), by atoms. In PET-OMATPES and MACE-MPA-0, it is 88% Mg₅O(OH)₈ (from the Materials Project, space group P-3m1) and 12% H₂O (from the Materials Project, space group Cmc2_1), by atoms. In each potential, the formula's lowest other listed structure is Mg(OH)₂ (structure by analogy, space group Pnma).", "Relaxing the crystal took 14 steps in PET-MAD, 15 steps in PET-OMATPES (from PET-MAD's result), 16 steps in PET-OMat and 15 steps in MACE-MPA-0."]}, "run_times": {"this_calculation": ["The learned potentials MACE-MPA-0, PET-MAD, PET-OMat and PET-OMATPES, relaxation in each, 17 runs: from 20 s (4 atoms) to 97 s (36 atoms) on 4 vCPUs (AMD EPYC), summing to 14 min."]}}